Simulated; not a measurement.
{"title": "HF breaking its H–F bond, on bare TiC(100)", "sort": "an etchant's dissociation", "process": "chemical etching, by neutral molecules or atoms in a vacuum, with no ions, light or solvent", "equation": "the surface + HF(g) → F (on 1 Ti) + H (on 1 C)", "notation": "A star marks an atom that is bound to the rest of the solid, a dot a dangling bond, and (g) one molecule or atom in the gas.", "surface": "bare TiC(100).", "molecules": ["HF, hydrogen fluoride"], "series": [{"series": "A molecule breaks one of its bonds on a bare surface (the surface: bare TiC(100))", "what_changes": "the etchant", "here": "HF"}, {"series": "A molecule breaks one of its bonds on a bare surface (the etchant: HF)", "what_changes": "the surface and its site", "here": "bare TiC(100)"}], "method": {"slab": "The slab was cut from the bulk crystal, with 4 atomic layers. The lowest 2 are held at the bulk's places. For this record DFT relaxed all but the 52 held atoms of the slab's 104 (Ti₅₂C₅₂), in a periodic cell of 11.02 by 11.02 Å at 90° (1.21 nm²) that is 22.5 Å high.", "dft": "Plane-wave PAW DFT, with a cutoff of 570 eV (around which the plane waves fade out), a 3×3 mesh of k-points centred on Γ, Gaussian smearing of 0.2 eV and a dipole correction. Each gas is one molecule in a box, at the same cutoff. Structures were converged on r²SCAN+rVV10's own forces, to 0.03 eV/Å unless a doubt says otherwise, by our optimiser, in which a learned potential only chooses the next point. Each energy is then a single point with a search for lower electronic states, magnetic ones included. The values in rev-vdW-DF2 and RPBE are such single points on r²SCAN+rVV10's structures, and not those methods' own minima or saddles. RPBE has no dispersion term, so can put a state that dispersion binds, as it does a large adsorbed molecule, far too high.", "search": "Paths were searched with the potential PET-MAD (PET-MAD-S 1.6, learned from r²SCAN without spin), with D3(BJ) added. From 2 choices of reacting atoms it relaxed 95 poses with the bonds half made, tried to climb from 1 of them to saddles, and drove the bonds from 10 other starts, and found 11 paths, repeats included. The choices were of these sorts: with F drawn to Ti and H to C; with F drawn to Ti and H to Ti. 3 of the lowest paths were then tried in DFT. The record gives one that runs downhill from the gas if there is one, and otherwise the lowest, preferring those without side reactions. Each saddle has a negative curvature in DFT, and was followed down on both sides. A lower path, or another reaction altogether, may exist. Any barrier between the gas and the path's start wasn't searched for in DFT. Beside those counts, a second search from 21 new starts, with another learned potential, offered DFT one further path. The lowest product was sought from poses of the whole gas, and then by 399 relaxations in another learned potential, with the fragments set down at random sites or as in like cases' products. DFT relaxed 2 of the forms that those searches gave. The times that are listed leave out those searches' runs on the potentials.", "zero_point_terms": "They are harmonic, from the vibrations of 12 atoms at and around the reacting bonds, with all the others held.", "warnings": "The optimiser's points go through the program's interface for dynamics, which can warn of a trajectory's energy whenever the search jumps to an unrelated structure. A real change of electronic state at a given structure shows against its single point, and is then listed as a doubt."}, "known_errors": ["This sort of step hasn't been checked against measurements. Where 17 saddles from the same search were set against experiments, mostly for small molecules on silicon and metals, r²SCAN+rVV10's energy from the gas was off by 0.38 eV on average (70% of their mean size), and too low in 16. In a related check of 14 measured bonds of H, O, Cl and I atoms to metals, r²SCAN+rVV10 overbound by a mean 12% (28% in the four with a halogen), where RPBE erred by 5%.", "In a random 44 steps with a whole barrier, a harder search from another seed moved that by a mean 0.04 eV (3%), and lowered no highest saddle by over 0.05 eV, but in two it found only a barrier 0.3 or 0.5 eV (5 or 48%) higher. Of eight with a partial or stray path, it lowered one by 1.05 eV (75% of those barriers' mean). Of 11 with no barrier, it gave a saddle in one. ", "Energies are electronic ones, extrapolated to no smearing, with no zero-point, thermal or entropy terms and no spin–orbit coupling. They hold for this slab and coverage, and the slab's size wasn't varied for this case."], "reacting_bonds": {"mechanism_searched": "One H–F bond parts. The halves were drawn towards open atoms of the surface, but are free to end anywhere, or to part further.", "site_and_mechanism": "with F drawn to Ti and H to C", "bonds_to_break": ["F105–H106"], "pairs_that_the_search_drew_together": ["Ti79–F105", "C92–H106"]}, "outcome": "One saddle was found on the path.", "values": [{"quantity": "barrier", "definition": "The energy of the saddle less that of the path's start.", "eV": {"r²SCAN+rVV10": 0.02, "rev-vdW-DF2": 0.03, "RPBE": 0.07}, "agreement": "The slab's 2 methods with dispersion span 0.01 eV.", "zero_point_term_to_add_eV": {"r²SCAN+rVV10": -0.08}}, {"quantity": "saddle's energy from the gas", "definition": "The energy of the saddle less that of the reactants apart. It's negative where the saddle lies below the gas's level.", "eV": {"r²SCAN+rVV10": -0.53, "rev-vdW-DF2": -0.43, "RPBE": -0.08}, "agreement": "The slab's 2 methods with dispersion agree on the sign, and span 0.10 eV, or 19% of r²SCAN+rVV10's value. RPBE, without dispersion, has the same sign as r²SCAN+rVV10.", "zero_point_term_to_add_eV": {"r²SCAN+rVV10": -0.05}}, {"quantity": "reverse barrier", "definition": "The energy of the saddle less that of the path's end.", "eV": {"r²SCAN+rVV10": 0.75, "rev-vdW-DF2": 0.66, "RPBE": 0.66}, "agreement": "The slab's 2 methods with dispersion span 0.09 eV, or 12% of r²SCAN+rVV10's value.", "zero_point_term_to_add_eV": {"r²SCAN+rVV10": -0.06}}, {"quantity": "adsorption energy", "definition": "The energy of the path's start less that of the reactants apart. It's negative where the gas binds, before it reacts. Only places near the reacting sites were searched.", "eV": {"r²SCAN+rVV10": -0.56, "rev-vdW-DF2": -0.46, "RPBE": -0.15}, "agreement": "The slab's 2 methods with dispersion agree on the sign, and span 0.10 eV, or 18% of r²SCAN+rVV10's value. RPBE, without dispersion, has the same sign as r²SCAN+rVV10.", "zero_point_term_to_add_eV": {"r²SCAN+rVV10": 0.03}}, {"quantity": "reaction energy", "definition": "The energy of the path's end less that of the reactants apart. It's negative where the step releases energy. The product is the minimum in which this path ends, and may not be the lowest.", "eV": {"r²SCAN+rVV10": -1.28, "rev-vdW-DF2": -1.1, "RPBE": -0.74}, "agreement": "The slab's 2 methods with dispersion agree on the sign, and span 0.18 eV, or 14% of r²SCAN+rVV10's value. RPBE, without dispersion, has the same sign as r²SCAN+rVV10.", "zero_point_term_to_add_eV": {"r²SCAN+rVV10": 0.01}}], "rate_constants": {"about": "log₁₀ of rates in s⁻¹ over one saddle at one site, by harmonic transition-state theory. Each takes its method's energies, and r²SCAN+rVV10's quantum vibrations of the atoms that the zero-point terms cover, with those under 50 cm⁻¹ raised to that. The spread is that of the methods with dispersion. It isn't the whole error, since tunnelling, other paths, anharmonic motion and the other atoms' entropy are left out. None is given where a barrier is too low for the theory, or from a molecule that the method binds by under 3kT. They haven't been checked against measurements, and aren't rates of growth or etching.", "tables": [{"of": "Backwards from the path's end over the saddle.", "rates": [{"celsius": 25, "log10_per_second": {"r²SCAN+rVV10": 0.9, "rev-vdW-DF2": 2.3, "RPBE": 2.4}, "spread_in_decades": 1.4}, {"celsius": 250, "log10_per_second": {"r²SCAN+rVV10": 5.9, "rev-vdW-DF2": 6.7, "RPBE": 6.7}, "spread_in_decades": 0.8}, {"celsius": 600, "log10_per_second": {"r²SCAN+rVV10": 8.5, "rev-vdW-DF2": 9.0, "RPBE": 9.0}, "spread_in_decades": 0.5}]}]}, "notes": ["A separate search over sites and conformers found no product of this equation alone that lies more than 0.05 eV below this path's.", "In the potential, 1 of the 11 paths that were found reached the product with no saddle."], "states": {"about": "All of these are r²SCAN+rVV10's, unless a key names another method. An atom's number is its place in the cell, and a bonded neighbour is any atom within about 1.3 times the sum of the covalent radii, which at a saddle can be a mere contact. Energies count from the surface before the step, with any arriving gas far away. An imaginary wavenumber is from DFT's curvature along a direction that the optimiser's model gave, so its size is a lower limit. Stiff vibrations are the harmonic ones above 1300 cm⁻¹, of the atoms around the reacting bonds alone. Where a molecule has no bound empty level, its LUMO is a state of its box. A d band's centre is taken from 10 eV below the Fermi level to 5 eV above. The dipole is the whole cell's, and is positive where its positive end is on top.", "in_order": [{"state": "the surface before the step", "is": "a minimum", "bonded_neighbours_Å": {"Ti79": "C66 2.08, C92 2.16, C102 2.16, C104 2.16, C101 2.16", "C92": "Ti79 2.16, Ti84 2.16, Ti80 2.16, Ti83 2.16, Ti58 2.20"}, "bader_charges_e": {"Ti79": 1.78, "C92": -1.74}, "work_function_eV": 4.5, "d_band_centres_from_the_fermi_level_eV": {"Ti79": 1.31}, "dipole_e_Å": -0.26}, {"state": "the arriving gas", "is": "a molecule of HF", "lengths_Å": {"F105–H106": 0.92}, "stiff_vibrations_per_cm": [4095], "bonded_neighbours_Å": {"F105": "H106 0.92", "H106": "F105 0.92"}, "bader_charges_e": {"F105": -0.72, "H106": 0.72}, "homo_lumo_gap_eV": {"r²SCAN+rVV10": 9.73}}, {"state": "the path's start", "is": "a minimum", "energy_eV": -0.56, "lengths_Å": {"F105–H106": 1.0, "Ti79–F105": 2.31, "C92–H106": 1.74}, "stiff_vibrations_per_cm": [2594], "bonded_neighbours_Å": {"Ti79": "C66 2.13, C101 2.14, C104 2.17, C102 2.17, C92 2.21, F105 2.31", "C92": "Ti84 2.15, Ti83 2.18, Ti80 2.18, Ti79 2.21, Ti58 2.21", "F105": "H106 1.00, Ti79 2.31", "H106": "F105 1.00"}, "bader_charges_e": {"Ti79": 1.83, "C92": -1.78, "F105": -0.77, "H106": 0.65, "sum over the atoms from the gas": -0.12}, "work_function_eV": 4.72, "dipole_e_Å": -0.41}, {"state": "the saddle", "is": "a saddle", "energy_eV": -0.53, "lengths_Å": {"F105–H106": 1.11, "Ti79–F105": 2.17, "C92–H106": 1.48}, "imaginary_wavenumber_per_cm": 536, "stiff_vibrations_per_cm": [1462], "bonded_neighbours_Å": {"Ti79": "C101 2.12, C66 2.16, C104 2.18, C102 2.18, C92 2.23, F105 2.17", "C92": "Ti84 2.14, Ti80 2.18, Ti83 2.18, Ti58 2.20, Ti79 2.23", "F105": "H106 1.11, Ti79 2.17", "H106": "F105 1.11"}, "bader_charges_e": {"Ti79": 1.85, "C92": -1.77, "F105": -0.75, "H106": 0.54, "sum over the atoms from the gas": -0.21}, "work_function_eV": 4.8, "dipole_e_Å": -0.46}, {"state": "the path's end", "is": "a minimum", "energy_eV": -1.28, "lengths_Å": {"F105–H106": 2.33, "Ti79–F105": 1.82, "C92–H106": 1.12}, "stiff_vibrations_per_cm": [2881], "bonded_neighbours_Å": {"Ti79": "F105 1.82, C101 2.15, C104 2.21, C102 2.21, C92 2.23, C66 2.39", "C92": "H106 1.12, Ti84 2.19, Ti58 2.21, Ti80 2.22, Ti83 2.22, Ti79 2.23", "F105": "Ti79 1.82", "H106": "C92 1.12"}, "bader_charges_e": {"Ti79": 1.95, "C92": -1.5, "F105": -0.69, "H106": 0.05, "sum over the atoms from the gas": -0.65}, "work_function_eV": 4.85, "dipole_e_Å": -0.49}]}, "structures": {"about": "Positions in Å of the reacting groups and the atoms that hold them, with the vacuum along +z. The minima and saddles are r²SCAN+rVV10's. The slab is periodic in its plane, so two bonded atoms may be printed a cell apart.", "the path's start": "Ti58 11.43 8.90 10.31; C66 9.32 8.47 10.33; Ti79 9.29 8.47 12.46; Ti80 11.02 11.03 12.39; Ti83 11.87 6.77 12.39; Ti84 13.56 9.32 12.40; C92 11.46 8.90 12.52; C101 7.20 8.05 12.51; C102 8.89 10.60 12.49; C104 9.74 6.34 12.49; F105 9.96 8.60 14.67; H106 10.77 8.76 14.12", "the saddle": "Ti58 11.43 8.89 10.32; C66 9.32 8.47 10.33; Ti79 9.28 8.47 12.49; Ti80 11.02 11.03 12.39; Ti83 11.87 6.76 12.39; Ti84 13.57 9.32 12.40; C92 11.47 8.90 12.52; C101 7.20 8.05 12.51; C102 8.88 10.61 12.48; C104 9.74 6.33 12.48; F105 9.99 8.61 14.54; H106 10.85 8.78 13.86", "the path's end": "Ti58 11.41 8.89 10.33; C66 9.33 8.47 10.31; Ti79 9.27 8.46 12.70; Ti80 11.01 11.07 12.39; Ti83 11.87 6.73 12.39; Ti84 13.60 9.33 12.38; C92 11.46 8.90 12.54; C101 7.17 8.04 12.50; C102 8.88 10.63 12.49; C104 9.74 6.31 12.49; F105 9.39 8.49 14.51; H106 11.52 8.92 13.66"}, "run_times": ["search for the step's paths with the learned potential PET-MAD and D3(BJ) (106 atoms): 449 s on 16 vCPUs (AMD EPYC).", "starts for a second search with the learned potential PET-MAD and D3(BJ) (106 atoms): 302 s on 8 vCPUs (AMD EPYC).", "searches for saddles and their ends with a learned potential, and not DFT (106 atoms): 13 s on one shared H100.", "single points on a second search's paths with the learned potential PET-MAD and D3(BJ) (106 atoms): 42 s on 4 vCPUs (Intel Xeon).", "r²SCAN+rVV10 relaxation, with the learned potential PET-MAD choosing the steps, 4 runs (104 to 106 atoms): 250 to 503 s each on 16 vCPUs (AMD EPYC 9755, Intel Xeon).", "r²SCAN+rVV10 single point, with a search for lower electronic states, 7 runs (104 to 106 atoms): 744 to 1,336 s each on 16 vCPUs (AMD EPYC, AMD EPYC 9755, Intel Xeon, Intel Xeon 6975P-C).", "r²SCAN+rVV10 relaxation of a molecule in the DFT code, with the learned potential PET-MAD choosing the steps (2 atoms): 11 s on 8 vCPUs (AMD EPYC).", "r²SCAN+rVV10 single point of a molecule in the DFT code, with a search for lower electronic states (2 atoms): 17 s on 8 vCPUs (AMD EPYC).", "r²SCAN+rVV10 search for saddles and their ends in the DFT code, with the learned potential PET-MAD choosing the steps (106 atoms): 1,337 s on 16 vCPUs (AMD EPYC).", "rev-vdW-DF2 single point of a molecule in the DFT code, with a search for lower electronic states (2 atoms): 9 s on 8 vCPUs (AMD EPYC).", "RPBE single point of a molecule in the DFT code, with a search for lower electronic states (2 atoms): 6 s on 8 vCPUs (AMD EPYC).", "rev-vdW-DF2 single point, with a search for lower electronic states (104 atoms): 845 s on 16 vCPUs (Intel Xeon).", "RPBE single point, with a search for lower electronic states (104 atoms): 387 s on 16 vCPUs (AMD EPYC).", "rev-vdW-DF2 single points on 3 structures in the DFT code, with a search for lower electronic states (106 atoms): 3,355 s on 16 vCPUs (Intel Xeon).", "RPBE single points on 3 structures in the DFT code, with a search for lower electronic states (106 atoms): 933 s on 16 vCPUs (Intel Xeon).", "r²SCAN+rVV10 force constants by finite differences in the DFT code, 4 runs (104 to 106 atoms): 1,502 to 3,870 s each on 16 vCPUs (AMD EPYC, Intel Xeon).", "r²SCAN+rVV10 force constants by finite differences in the DFT code (2 atoms): 25 s on 8 vCPUs (AMD EPYC)."]}